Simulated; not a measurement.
{"formula": "Na2Ba2UO2S4", "space_group": "P-1", "property": "point defect", "of": {"defect": "F on O's site"}, "method": {"name": "r²SCAN supercell at one k-point, searched from several starting structures in PBEsol, relaxed in VASP, given its energies by single points in our DFT code, corrected for its size, and set against HSE06's band edges", "program": "VASP 6.6.1 for the supercells' structures, with our DFT code for their energies, our DFT code for the band edges and the permittivity, and pydefect 0.10.1 for the correction", "known_error": "Twenty donors' levels were 0.15 eV from measured ones on average, but the seven deeper than 0.1 eV were 0.4 off and the worst 1.4; formation energies were 0.5 eV off for Schottky and Frenkel pairs, nearly all in halides, and a like calculation of neutral oxygen vacancies was 0.8 eV off. All those tests but the oxygen vacancies' had VASP's energies for the supercells, and not our DFT code's. The cells weren't relaxed again in our DFT code, which would usually change the energies only slightly. A capture's relaxation and emission peak are more sensitive to that."}, "notes": ["Charges from +1 to −1 were calculated, in a supercell of 55 atoms whose images lie 10.6 Å apart. There, at one mean-value k-point, away from Γ, VASP relaxed eleven defect structures with PBEsol, and then, with r²SCAN, the best at each charge that the defect held. A relaxation stops, often at its first step in the second functional, once it is predicted to gain under 4 meV more in the first or 8 meV in the second, and that gain is counted. One that runs out of steps may have up to 50 meV left. The size correction (after Kumagai and Oba) uses a static permittivity of 10.6 to 15.3 by axis.", "The remaining notes are on the crystal's structure and ground state.", "The gap in r²SCAN is typically 20 to 30% too narrow, by our tests."], "caution": "Some of these results are doubtful; see the notes after them.", "structure": {"cell": {"a": 6.394, "b": 6.744, "c": 6.793, "alpha": 81.21, "beta": 67.13, "gamma": 72.77}, "sites": [["Na", "2i", 0.1291, 0.4063, 0.2104], ["Ba", "2i", 0.4187, 0.8095, 0.3247], ["U", "1a", 0, 0, 0], ["O", "2i", 0.2353, 0.0845, 0.0445], ["S", "2i", 0.1016, 0.1988, 0.6177], ["S", "2i", 0.319, 0.6576, 0.8196]], "relaxed_in": "r²SCAN", "starting_structure": "a measured one from the Crystallography Open Database"}, "values": {"host_band_gap_eV": 2.56, "stable_charges": [1, 0], "further_charges_may_be_stable": true, "transition_levels": [{"charges": "+1/0", "above_valence_band_eV": 0.89, "below_conduction_band_eV": 1.66}], "formation_energy_with_fermi_level_at_valence_band_top_eV": {"+1": -0.57, "0": 0.33}, "formation_energy_with_fermi_level_in_mid_gap_eV": 0.33, "growth_for_these_energies": {"favours_the_defect": "most", "chemical_potentials_from_elements_at_0_K_eV": {"F": -3.94, "O": -2.63}, "in_equilibrium_with": ["solid NaUO₃ from the Materials Project", "solid NaBa₃US₆ (structure by analogy)", "solid NaF from the Materials Project"]}, "unpaired_electrons": {"+1": 0, "0": 1}, "capture_of_a_carrier": {"charge_before": 1, "captures": "electron", "zero_phonon_line_eV": 1.66, "relaxation_energy_eV": null, "mean_phonon_energy_meV": null, "huang_rhys_factor": null, "classical_barrier_to_nonradiative_capture_eV": null, "emission_peak_if_radiative_eV": null, "emission_width_at_300_K_eV": null}}, "ground_state": {"method": "r²SCAN", "program": "our DFT code", "energy_above_hull_meV_per_atom": 0, "magnetic_order": "none"}, "notes_on_the_results": {"notes": ["Those differ slightly, which adds to the error of any difference between the runs, and can by itself fail a check.", "Aligned by the mean electrostatic potential, HSE06's valence-band top lies 0.34 eV below r²SCAN's, and its conduction-band bottom 0.79 eV above r²SCAN's, whose gap is 1.42 eV with the supercell's settings. These values leave out spin–orbit coupling, which narrows the ground state's gap by 0.07 eV. Unless it is said below, a deep level stays put while those edges move, so its depth changes by that edge's shift.", "The formation energies and levels are from single points in our DFT code with r²SCAN, at the same k-point, on the structures that VASP relaxed: the perfect cell's and the defect's at charges of +1, 0 and −1. The elements' energies are our DFT code's too, as the chemical potentials are. The structures, the spins, the orbitals that decide which states count and the relaxation that follows a capture are VASP's. So are r²SCAN's own gap and band edges above, and the energy by which the perfect crystal traps a carrier, which therefore compares only roughly with the energies here.", "At a charge of +1, it has 1 U at 2.21 Å, 1 Na at 2.30 Å and 2 Ba at 2.79 Å, where O had 1 U at 1.90 Å, 1 Na at 2.39 Å and 2 Ba at 2.79 Å. At a charge of 0, with one unpaired electron and 86% of the atoms' spin on one U, it has 1 U at 2.24 Å, 1 Na at 2.27 Å and 2 Ba at 2.75 Å, where O had 1 U at 1.90 Å, 1 Na at 2.39 Å and 2 Ba at 2.79 Å, and lies 0.3 Å off the site.", "At a charge of +1 the defect can capture an electron from the conduction-band bottom, which frees 1.66 eV. The energy that the atoms then give to phonons is uncertain, since before they move the captured carrier may lie partly in a band, so it isn't given, and nor is what follows from it. Any error in HSE06's gap passes into these energies. The electron is taken from its band's edge, though by this method it first traps itself in this crystal, by 0.49 eV, which would lower the zero-phonon line by as much.", "Much of the conduction-band bottom lies on U, whose 5f levels r²SCAN misplaces, so the defect's levels are less sure than usual. At a charge of −1 the extra electrons spread widely from each of the search's usual starting structures that settled in PBEsol, whose conduction band lies too low. A DX centre isn't ruled out.", "With the Fermi level at the valence-band top, the formation energy is 4.38 eV at a charge of −1. By these runs that charge is never stable, and in a larger cell the defect may not keep it.", "F₂ and O₂ are taken as no richer than at 1000 K and 1 bar, and all else is at 0 K. With the Fermi level less than 0.57 eV above the valence-band top its energy is below zero, so it would form until it had pushed the Fermi level back. The supercell's shape and volume were held, and the strain around this F reaches its images, so the formation energies may be too high or too low.", "Only the nearest neighbours are listed, so longer bonds may be left out. HSE06 often makes so wide a gap too narrow, by a few tenths of an eV or, in the widest, by over 2 eV, so levels may lie further from one edge or both than is given, and one just inside the true gap may be missed. The edges' error also passes into the formation energies of charged states, and of those with a shallow or localised carrier."]}, "run_times": {"this_property": ["Our DFT code, r²SCAN single point (11 atoms, 36 k-points): 7 s on 4 vCPUs (AMD EPYC).", "Our DFT code, HSE06 single point with band energies (11 atoms, 75 k-points, bands at 4 k-points): 3.0 min on 32 vCPUs (AMD EPYC).", "Our DFT code, r²SCAN single point with band energies (11 atoms, 80 k-points, bands at 4 k-points): 20 s on 4 vCPUs (AMD EPYC).", "Our DFT code, r²SCAN DFPT Γ-point phonons, permittivity and Born charges with their ground state (11 atoms, 120 k-points, 288-point k-mesh for the field's response in a reduced basis, 8×8×8 k-mesh for the sum of the electric susceptibility): 7.3 min on 16 vCPUs (AMD EPYC).", "pydefect, finite-size charge corrections, 12 runs: 2 to 3 s each on 4 vCPUs, summing to 26 s.", "Our DFT code, r²SCAN single point, 4 runs (55 atoms, 1 k-point): from 66 s to 16 min (charged cell) on 4 vCPUs (Intel Xeon), summing to 26 min.", "Its runs, timed or not, include those on the perfect crystal, and any on an element, but not those behind its hull of competing phases."]}}